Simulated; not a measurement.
{"formula": "Ba2AgSn", "space_group": "Fm-3m", "property": "optical response and colour of a metal", "method": {"name": "r²SCAN", "program": "dft", "known_error": "In our tests on 21 metals, its reflectance near 633 nm missed the measured one by 4 percentage points in the median, but by 19 to 28 in copper, TiN and AuAl₂, and in an earlier test by 38 in VN."}, "notes": ["The spectrum is that of independent particles, without local fields or spin–orbit coupling. The free electrons' damping isn't calculated, but taken as 0.1 eV. The transitions between bands are smeared by 0.1 eV, and their lifetimes, which would smooth peaks and dips, are left out.", "A reflectance is a flat surface's at normal incidence, and the colour is that of its mirror reflection in daylight. They and ε are means over polarisations. The film is free-standing and has that mean ε, and the sunlight is AM1.5G. The sphere is far smaller than the wavelength, and a value for a range is a mean over photon energy. The dip is the lowest clear local minimum from 390 to 750 nm, and its place is only rough.", "r²SCAN puts the filled d bands of Ag too high, so any transitions from them begin too low, in a true metal by some tenths of an eV.", "The lowest plasmon is taken as the first energy at which ε₁ rises through zero with an ε₂ under 2, or under 5 if that zero is sharp. The strongest peak of energy loss can lie far higher. Over 8 eV ε₁ often grazes zero, so the plasmon can be many eV wide, and another zero could have counted. Its energy hasn't been tested against measurement."], "values": {"unscreened_plasma_energy_of_free_electrons_eV": 3.47, "lowest_plasmon_eV": 8.81, "interband_onset_eV": null, "reflectance_percent": {"450 nm": 55, "550 nm": 48, "633 nm": 41, "650 nm": 42}, "permittivity_at_633_nm": {"ε1": 4.9, "ε2": 13}, "dip_in_reflectance": {"wavelength_nm": 640, "reflectance_percent": 41}, "interband_ε2": {"0.5 eV": 6.0, "0.75 eV": 6.3, "1 eV": 3.5, "1.25 eV": 6.5, "1.5 eV": 15, "2 eV": 13, "3 eV": 6.9, "5 eV": 4.6}, "colour_CIELAB": {"L*": 75, "a*": -5, "b*": -8, "C*": 9}, "sunlight_absorbed_by_an_opaque_piece_percent": 54, "daylight_through_a_10_nm_film_percent": 27, "absorption_of_a_small_sphere_in_water_um2_per_um3": {"400 to 700 nm": 22, "700 to 1350 nm": 6.2}, "mean_interband_ε2_from_800_to_2500_nm": 6.9}, "structure": {"cell": {"a": 8.355}, "sites": [["Ba", "8c", 0.25, 0.25, 0.25], ["Ag", "4a", 0, 0, 0], ["Sn", "4b", 0.5, 0.5, 0.5]], "relaxed_in": "r²SCAN", "starting_structure": "a calculated one from the Alexandria database"}, "ground_state": {"method": "r²SCAN", "program": "dft", "energy_above_hull_meV_per_atom": 101, "magnetic_order": "none"}, "notes_on_the_results": {"notes": ["The mean ε₁ first rises through zero at 0.96 eV, but with an ε₂ of 5.2 that is too damped to count as a plasmon. The lowest zero that is sharp, or has little loss, is the plasmon at 8.81 eV.", "Up to 8 eV, the mean ε₂ of the transitions between bands has local peaks of 21 at 1.6 eV, 19 at 2.4 eV, 7.5 at 4.6 eV and 2.9 at 6.4 eV. It is already over 1 at 0.3 eV, the lowest energy that is looked at, so no onset is given. A clear window, in which it stays under 1 just above the plasmon, is looked for only where the plasmon lies under 5 eV.", "Between 0.5 and 5 eV, a small sphere of it in water absorbs with its most prominent peak at 3.56 eV, where its cross-section for each volume is 75 μm² per μm³ and ε is −1.8 + 4.4i. By 5 eV that cross-section has risen further, to 102. The sphere's plasmon needs ε₁ near −3.5 and a small ε₂."]}, "run_times": {"this_property": ["r²SCAN single point with independent-particle optics (4 atoms, 432 k-points, 77 bands, k·p interpolation between the k-points): 28 s on 4 vCPUs (Intel Xeon)."]}}